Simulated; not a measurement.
{"series": "Loss of X from ScX3 as a radical, in the gas", "what_changes": "the ligand X", "about": "These values are gathered from the members' own records, and the series may have further members that aren't given here. A pair of members is compared in the methods that have both. The methods disagree on it if two put it in opposite orders, each by more than any stated margin, and it's otherwise too close to tell if one is within that margin. Signs are counted likewise. A percentage is null where the mean size is within the margin. Agreement between methods doesn't show that they're right.", "quantities": [{"quantity": "the reaction's enthalpy at 298 K, in kJ/mol", "methods_and_checks": ["Single points, in Gaussian bases, on PBE0-D3(BJ) structures, with shared vibrational and spin–orbit terms. CCSD(T) is in a triple-zeta basis, with MP2's correction to quadruple zeta. A member may never have been made. The check that follows covers only the members that are marked as within it. On 30 measured transition metals' bond enthalpies (nearly all to F, Cl or methyl, and none of them to Zr or Hf), ωB97M-V is off by a mean of 18 kJ/mol (4.8%), and passes the marks that were set beforehand."], "members": [{"member": "ScCp3 (X = Cp)", "ωB97M-V": 296.8, "PBE0-D3(BJ)": 288.8, "r²SCAN-D4": 291.0, "ωB97M(2)": 318.9, "CCSD(T)": 316.9}, {"member": "Sc(MeCp)3 (X = MeCp, methylcyclopentadienyl)", "ωB97M-V": 291.5, "PBE0-D3(BJ)": 281.4, "r²SCAN-D4": 280.4, "ωB97M(2)": 314.3, "CCSD(T)": 313.6}, {"member": "Sc(EtCp)3 (X = EtCp, ethylcyclopentadienyl)", "ωB97M-V": 295.2, "PBE0-D3(BJ)": 282.6, "r²SCAN-D4": 275.4, "ωB97M(2)": 313.2}, {"member": "Sc(iPrCp)3 (X = iPrCp, isopropylcyclopentadienyl)", "ωB97M-V": 301.0, "PBE0-D3(BJ)": 287.3, "r²SCAN-D4": 286.0, "ωB97M(2)": 322.5}, {"member": "Sc(C5Me5)3 (X = C5Me5, pentamethylcyclopentadienyl)", "ωB97M-V": 145.3, "PBE0-D3(BJ)": 118.0, "r²SCAN-D4": 116.5, "ωB97M(2)": 161.1}, {"member": "Sc(allyl)3 (X = allyl, allyl)", "note": "The DFT code warned of Sc(allyl)2 in CCSD(T) (large singles), so that method's value is less sure. The DFT code warned of allyl in CCSD(T) (reference not lowest), so that method's value is less sure.", "ωB97M-V": 290.0, "PBE0-D3(BJ)": 274.2, "r²SCAN-D4": 272.9, "ωB97M(2)": 304.3, "CCSD(T)": 301.6}, {"member": "ScH3 (X = H)", "ωB97M-V": 293.5, "PBE0-D3(BJ)": 279.0, "r²SCAN-D4": 284.9, "ωB97M(2)": 291.4, "CCSD(T)": 308.9}, {"member": "ScMe3 (X = Me)", "ωB97M-V": 286.1, "PBE0-D3(BJ)": 272.9, "r²SCAN-D4": 261.5, "ωB97M(2)": 281.5, "CCSD(T)": 293.5}, {"member": "ScEt3 (X = Et)", "ωB97M-V": 286.5, "PBE0-D3(BJ)": 271.1, "r²SCAN-D4": 267.4, "ωB97M(2)": 284.6, "CCSD(T)": 299.5}, {"member": "Sc(nPr)3 (X = nPr, propyl)", "ωB97M-V": 291.1, "PBE0-D3(BJ)": 277.9, "r²SCAN-D4": 274.0, "ωB97M(2)": 292.4, "CCSD(T)": 306.8}, {"member": "Sc(iPr)3 (X = iPr, isopropyl)", "ωB97M-V": 270.8, "PBE0-D3(BJ)": 253.1, "r²SCAN-D4": 244.7, "ωB97M(2)": 268.3, "CCSD(T)": 281.7}, {"member": "Sc(iBu)3 (X = iBu, isobutyl)", "ωB97M-V": 297.5, "PBE0-D3(BJ)": 283.9, "r²SCAN-D4": 279.3, "ωB97M(2)": 299.1, "CCSD(T)": 313.7}, {"member": "Sc(tBu)3 (X = tBu, tert-butyl)", "ωB97M-V": 259.9, "PBE0-D3(BJ)": 243.2, "r²SCAN-D4": 235.1, "ωB97M(2)": 257.9, "CCSD(T)": 269.8}, {"member": "Sc(vinyl)3 (X = vinyl, vinyl)", "ωB97M-V": 352.5, "PBE0-D3(BJ)": 337.7, "r²SCAN-D4": 330.1, "ωB97M(2)": 358.6, "CCSD(T)": 364.6}, {"member": "ScPh3 (X = Ph)", "ωB97M-V": 349.4, "PBE0-D3(BJ)": 332.6, "r²SCAN-D4": 325.8, "ωB97M(2)": 352.4, "CCSD(T)": 364.5}, {"member": "Sc(SiH3)3 (X = SiH3, silyl)", "note": "ωB97M-V's reaction energy is 27 kJ/mol below CCSD(T)'s 239 (both electronic), so the main value is unsure. The DFT code warned of Sc(SiH3)2 in CCSD(T) (excited root, other roots, reference not lowest), so that method's value is less sure.", "ωB97M-V": 206.0, "PBE0-D3(BJ)": 208.9, "r²SCAN-D4": 203.9, "ωB97M(2)": 210.1, "CCSD(T)": 232.8}, {"member": "Sc(SiMe3)3 (X = SiMe3, trimethylsilyl)", "note": "CCSD(T) is unsure for Sc(SiMe3)2, whose T1 diagnostic is 0.058.", "ωB97M-V": 208.6, "PBE0-D3(BJ)": 205.8, "r²SCAN-D4": 196.0, "ωB97M(2)": 210.7, "CCSD(T)": 218.5}, {"member": "ScF3 (X = F)", "ωB97M-V": 656.5, "PBE0-D3(BJ)": 642.5, "r²SCAN-D4": 655.9, "ωB97M(2)": 651.8, "CCSD(T)": 666.4}, {"member": "ScCl3 (X = Cl)", "ωB97M-V": 490.5, "PBE0-D3(BJ)": 492.3, "r²SCAN-D4": 503.3, "ωB97M(2)": 494.6, "CCSD(T)": 499.2}, {"member": "ScBr3 (X = Br)", "note": "ωB97M-V's reaction energy is 49 kJ/mol below CCSD(T)'s 474 (both electronic), so the main value is unsure. The DFT code warned of ScBr2 in CCSD(T) (reference not lowest), so that method's value is less sure.", "ωB97M-V": 407.7, "PBE0-D3(BJ)": 422.6, "r²SCAN-D4": 435.8, "ωB97M(2)": 426.7, "CCSD(T)": 456.8}, {"member": "Sc(NCO)3 (X = NCO, isocyanato)", "ωB97M-V": 501.3, "PBE0-D3(BJ)": 502.3, "r²SCAN-D4": 500.9, "ωB97M(2)": 510.2, "CCSD(T)": 520.9}, {"member": "Sc(NH2)3 (X = NH2, amido)", "ωB97M-V": 429.4, "PBE0-D3(BJ)": 412.5, "r²SCAN-D4": 411.6, "ωB97M(2)": 423.0, "CCSD(T)": 432.7}, {"member": "Sc(NHMe)3 (X = NHMe, methylamido)", "ωB97M-V": 389.9, "PBE0-D3(BJ)": 373.0, "r²SCAN-D4": 368.9, "ωB97M(2)": 384.8, "CCSD(T)": 396.7}, {"member": "Sc(NMe2)3 (X = NMe2, dimethylamido)", "ωB97M-V": 365.5, "PBE0-D3(BJ)": 346.4, "r²SCAN-D4": 339.1, "ωB97M(2)": 360.5, "CCSD(T)": 375.5}, {"member": "Sc(NEtMe)3 (X = NEtMe, ethylmethylamido)", "ωB97M-V": 367.3, "PBE0-D3(BJ)": 348.3, "r²SCAN-D4": 340.2, "ωB97M(2)": 364.1, "CCSD(T)": 380.5}, {"member": "Sc(NiPr2)3 (X = NiPr2, diisopropylamido)", "ωB97M-V": 380.8, "PBE0-D3(BJ)": 363.0, "r²SCAN-D4": 350.7, "ωB97M(2)": 383.5}, {"member": "Sc(hmds)3 (X = hmds, bis(trimethylsilyl)amido)", "ωB97M-V": 479.3, "PBE0-D3(BJ)": 464.8, "r²SCAN-D4": 442.3, "ωB97M(2)": 484.8}, {"member": "Sc(OH)3 (X = OH, hydroxo)", "ωB97M-V": 527.0, "PBE0-D3(BJ)": 509.6, "r²SCAN-D4": 515.9, "ωB97M(2)": 522.3, "CCSD(T)": 536.8}, {"member": "Sc(OMe)3 (X = OMe, methoxo)", "ωB97M-V": 468.3, "PBE0-D3(BJ)": 449.2, "r²SCAN-D4": 450.5, "ωB97M(2)": 466.9, "CCSD(T)": 486.2}, {"member": "Sc(OEt)3 (X = OEt, ethoxo)", "ωB97M-V": 467.4, "PBE0-D3(BJ)": 448.0, "r²SCAN-D4": 448.5, "ωB97M(2)": 467.4, "CCSD(T)": 487.3}, {"member": "Sc(OiPr)3 (X = OiPr, isopropoxo)", "ωB97M-V": 476.7, "PBE0-D3(BJ)": 457.6, "r²SCAN-D4": 456.9, "ωB97M(2)": 475.7, "CCSD(T)": 494.7}, {"member": "Sc(OtBu)3 (X = OtBu, tert-butoxo)", "ωB97M-V": 479.4, "PBE0-D3(BJ)": 460.1, "r²SCAN-D4": 458.7, "ωB97M(2)": 478.3, "CCSD(T)": 497.4}, {"member": "Sc(OSiMe3)3 (X = OSiMe3, trimethylsiloxo)", "ωB97M-V": 550.9, "PBE0-D3(BJ)": 531.9, "r²SCAN-D4": 530.4, "ωB97M(2)": 551.8, "CCSD(T)": 571.5}, {"member": "Sc(SH)3 (X = SH, sulfanyl)", "ωB97M-V": 377.2, "PBE0-D3(BJ)": 380.6, "r²SCAN-D4": 387.5, "ωB97M(2)": 384.3, "CCSD(T)": 386.3}, {"member": "Sc(SMe)3 (X = SMe, methanethiolato)", "ωB97M-V": 360.6, "PBE0-D3(BJ)": 361.7, "r²SCAN-D4": 363.4, "ωB97M(2)": 365.3, "CCSD(T)": 372.1}, {"member": "Sc(OAc)3 (X = OAc, acetato)", "note": "The DFT code warned of OAc in CCSD(T) (other roots, reference not lowest), so that method's value is less sure.", "ωB97M-V": 561.9, "PBE0-D3(BJ)": 534.8, "r²SCAN-D4": 528.2, "ωB97M(2)": 568.1, "CCSD(T)": 586.8}, {"member": "Sc(acac)3 (X = acac, acetylacetonato)", "note": "Without the double hybrid the functionals' values of the reaction energy still span 70 kJ/mol, and no CCSD(T) decides between them.", "ωB97M-V": 492.8, "PBE0-D3(BJ)": 434.7, "r²SCAN-D4": 422.4, "ωB97M(2)": 496.1}, {"member": "Sc(tfac)3 (X = tfac, trifluoroacetylacetonato)", "note": "Without the double hybrid the functionals' values of the reaction energy still span 71 kJ/mol, and no CCSD(T) decides between them.", "ωB97M-V": 486.4, "PBE0-D3(BJ)": 428.0, "r²SCAN-D4": 415.3, "ωB97M(2)": 489.6}, {"member": "Sc(hfac)3 (X = hfac, hexafluoroacetylacetonato)", "note": "Without the double hybrid the functionals' values of the reaction energy still span 64 kJ/mol, and no CCSD(T) decides between them. The DFT code warned of Sc(hfac)2 in r²SCAN-D4 (changed spin), so that method's value is less sure.", "ωB97M-V": 474.4, "PBE0-D3(BJ)": 423.2, "r²SCAN-D4": 410.2, "ωB97M(2)": 480.8}, {"member": "Sc(thd)3 (X = thd, 2,2,6,6-tetramethyl-3,5-heptanedionato)", "note": "Without the double hybrid the functionals' values of the reaction energy still span 79 kJ/mol, and no CCSD(T) decides between them.", "ωB97M-V": 528.3, "PBE0-D3(BJ)": 467.0, "r²SCAN-D4": 448.9, "ωB97M(2)": 524.9}, {"member": "Sc(acnac)3 (X = acnac, 4-methylamino-3-penten-2-onato)", "note": "Without the double hybrid the functionals' values of the reaction energy still span 71 kJ/mol, and no CCSD(T) decides between them.", "ωB97M-V": 472.5, "PBE0-D3(BJ)": 413.9, "r²SCAN-D4": 401.1, "ωB97M(2)": 478.0}, {"member": "Sc(nacnac)3 (X = nacnac, N,N'-dimethyl-2,4-pentanediiminato)", "note": "Without the double hybrid the functionals' values of the reaction energy still span 70 kJ/mol, and no CCSD(T) decides between them.", "ωB97M-V": 437.7, "PBE0-D3(BJ)": 382.3, "r²SCAN-D4": 367.6, "ωB97M(2)": 443.7}, {"member": "Sc(Me-amd)3 (X = Me-amd, N,N'-dimethylacetamidinato)", "ωB97M-V": 453.5, "PBE0-D3(BJ)": 436.9, "r²SCAN-D4": 431.1, "ωB97M(2)": 465.8}, {"member": "Sc(iPr-fmd)3 (X = iPr-fmd, N,N'-diisopropylformamidinato)", "ωB97M-V": 480.9, "PBE0-D3(BJ)": 461.3, "r²SCAN-D4": 449.7, "ωB97M(2)": 488.7}, {"member": "Sc(iPr-amd)3 (X = iPr-amd, N,N'-diisopropylacetamidinato)", "ωB97M-V": 481.0, "PBE0-D3(BJ)": 456.6, "r²SCAN-D4": 444.9, "ωB97M(2)": 486.1}, {"member": "Sc(guan)3 (X = guan, N,N'-diisopropyl-2-dimethylamidoguanidinato)", "note": "Without the double hybrid the functionals' values of the reaction energy still span 49 kJ/mol, and no CCSD(T) decides between them.", "ωB97M-V": 482.4, "PBE0-D3(BJ)": 454.9, "r²SCAN-D4": 433.7, "ωB97M(2)": 482.1}, {"member": "Sc(triaz)3 (X = triaz, 1,3-diisopropyltriazenido)", "note": "Without the double hybrid the functionals' values of the reaction energy still span 65 kJ/mol, and no CCSD(T) decides between them.", "ωB97M-V": 475.1, "PBE0-D3(BJ)": 436.2, "r²SCAN-D4": 409.8, "ωB97M(2)": 475.6}, {"member": "Sc(dmae)3 (X = dmae, 2-dimethylaminoethoxo)", "note": "Without the double hybrid the functionals' values of the reaction energy still span 58 kJ/mol, and no CCSD(T) decides between them.", "ωB97M-V": 538.6, "PBE0-D3(BJ)": 493.7, "r²SCAN-D4": 480.1, "ωB97M(2)": 536.3}, {"member": "Sc(dmap)3 (X = dmap, 1-dimethylamino-2-propoxo)", "note": "Without the double hybrid the functionals' values of the reaction energy still span 61 kJ/mol, and no CCSD(T) decides between them.", "ωB97M-V": 530.0, "PBE0-D3(BJ)": 485.1, "r²SCAN-D4": 468.7, "ωB97M(2)": 526.0}, {"member": "Sc(dmamp)3 (X = dmamp, 1-dimethylamino-2-methyl-2-propoxo)", "note": "Without the double hybrid the functionals' values of the reaction energy still span 65 kJ/mol, and no CCSD(T) decides between them.", "ωB97M-V": 546.3, "PBE0-D3(BJ)": 497.2, "r²SCAN-D4": 480.9, "ωB97M(2)": 541.0}, {"member": "Sc(mmp)3 (X = mmp, 1-methoxy-2-methyl-2-propoxo)", "ωB97M-V": 554.6, "PBE0-D3(BJ)": 516.8, "r²SCAN-D4": 511.6, "ωB97M(2)": 556.4}, {"member": "Sc(dmp)3 (X = dmp, 3-dimethylaminopropyl)", "note": "Without the double hybrid the functionals' values of the reaction energy still span 49 kJ/mol, and no CCSD(T) decides between them.", "ωB97M-V": 335.6, "PBE0-D3(BJ)": 302.1, "r²SCAN-D4": 286.9, "ωB97M(2)": 332.2}], "agreement": {"margin": 4.0, "all methods": {"on_each_member's_sign": {"agree": 52, "disagree": 0}, "on_each_pair's_order": {"agree": 1179, "disagree": 80, "too_close_to_tell": 67}}, "PBE0-D3(BJ) against ωB97M-V": {"on_each_member's_sign": {"agree": 52, "disagree": 0}, "on_each_pair's_order": {"agree": 1225, "disagree": 40, "too_close_to_tell": 61}, "mean_difference": -21.9, "mean_absolute_difference_as_percent_of_the_mean_size": 5.6, "mean_absolute_difference_in_changes_between_members_as_percent_of_their_mean_size": 15.0}, "r²SCAN-D4 against ωB97M-V": {"on_each_member's_sign": {"agree": 52, "disagree": 0}, "on_each_pair's_order": {"agree": 1195, "disagree": 64, "too_close_to_tell": 67}, "mean_difference": -27.9, "mean_absolute_difference_as_percent_of_the_mean_size": 7.4, "mean_absolute_difference_in_changes_between_members_as_percent_of_their_mean_size": 21.1}, "ωB97M(2) against ωB97M-V": {"on_each_member's_sign": {"agree": 52, "disagree": 0}, "on_each_pair's_order": {"agree": 1262, "disagree": 3, "too_close_to_tell": 61}, "mean_difference": 3.45, "mean_absolute_difference_as_percent_of_the_mean_size": 1.5, "mean_absolute_difference_in_changes_between_members_as_percent_of_their_mean_size": 6.5}, "CCSD(T) against ωB97M-V": {"on_each_member's_sign": {"agree": 31, "disagree": 0}, "on_each_pair's_order": {"agree": 443, "disagree": 1, "too_close_to_tell": 21}, "mean_difference": 15.4, "mean_absolute_difference_as_percent_of_the_mean_size": 4.0, "mean_absolute_difference_in_changes_between_members_as_percent_of_their_mean_size": 6.5}}}, {"quantity": "the length of the bond that breaks, in Å", "methods_and_checks": ["Relaxed in PBE0-D3(BJ), in the DFT code. On 33 measured gas-phase bond lengths, PBE0-D3(BJ) is off by a mean of 0.009 Å (0.5%), and passes the marks that were set beforehand."], "members": [{"member": "ScH3 (X = H)", "PBE0-D3(BJ)": 1.818}, {"member": "ScMe3 (X = Me)", "PBE0-D3(BJ)": 2.185}, {"member": "ScEt3 (X = Et)", "PBE0-D3(BJ)": 2.176}, {"member": "Sc(nPr)3 (X = nPr, propyl)", "PBE0-D3(BJ)": 2.189}, {"member": "Sc(iPr)3 (X = iPr, isopropyl)", "PBE0-D3(BJ)": 2.183}, {"member": "Sc(iBu)3 (X = iBu, isobutyl)", "PBE0-D3(BJ)": 2.188}, {"member": "Sc(tBu)3 (X = tBu, tert-butyl)", "PBE0-D3(BJ)": 2.167}, {"member": "Sc(vinyl)3 (X = vinyl, vinyl)", "PBE0-D3(BJ)": 2.141}, {"member": "ScPh3 (X = Ph)", "PBE0-D3(BJ)": 2.191}, {"member": "Sc(SiH3)3 (X = SiH3, silyl)", "PBE0-D3(BJ)": 2.722}, {"member": "Sc(SiMe3)3 (X = SiMe3, trimethylsilyl)", "PBE0-D3(BJ)": 2.727}, {"member": "ScF3 (X = F)", "PBE0-D3(BJ)": 1.838}, {"member": "ScCl3 (X = Cl)", "PBE0-D3(BJ)": 2.269}, {"member": "ScBr3 (X = Br)", "PBE0-D3(BJ)": 2.417}, {"member": "Sc(NCO)3 (X = NCO, isocyanato)", "PBE0-D3(BJ)": 1.977}, {"member": "Sc(NH2)3 (X = NH2, amido)", "PBE0-D3(BJ)": 1.994}, {"member": "Sc(NHMe)3 (X = NHMe, methylamido)", "PBE0-D3(BJ)": 1.997}, {"member": "Sc(NMe2)3 (X = NMe2, dimethylamido)", "PBE0-D3(BJ)": 2.004}, {"member": "Sc(NEtMe)3 (X = NEtMe, ethylmethylamido)", "PBE0-D3(BJ)": 2.017}, {"member": "Sc(NiPr2)3 (X = NiPr2, diisopropylamido)", "PBE0-D3(BJ)": 2.035}, {"member": "Sc(hmds)3 (X = hmds, bis(trimethylsilyl)amido)", "PBE0-D3(BJ)": 2.034}, {"member": "Sc(OH)3 (X = OH, hydroxo)", "PBE0-D3(BJ)": 1.875}, {"member": "Sc(OMe)3 (X = OMe, methoxo)", "PBE0-D3(BJ)": 1.87}, {"member": "Sc(OEt)3 (X = OEt, ethoxo)", "PBE0-D3(BJ)": 1.873}, {"member": "Sc(OiPr)3 (X = OiPr, isopropoxo)", "PBE0-D3(BJ)": 1.874}, {"member": "Sc(OtBu)3 (X = OtBu, tert-butoxo)", "PBE0-D3(BJ)": 1.871}, {"member": "Sc(OSiMe3)3 (X = OSiMe3, trimethylsiloxo)", "PBE0-D3(BJ)": 1.889}, {"member": "Sc(SH)3 (X = SH, sulfanyl)", "PBE0-D3(BJ)": 2.382}, {"member": "Sc(SMe)3 (X = SMe, methanethiolato)", "PBE0-D3(BJ)": 2.393}]}]}